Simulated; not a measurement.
{"formula": "Ca3Al2O6", "space_group": "I4/mmm", "property": "Seebeck coefficient against doping and temperature", "of": {"carriers": "holes"}, "method": {"name": "Boltzmann equation at a constant relaxation time, on HSE06's bands with spin–orbit coupling, as our own script fitted them to its levels and r²SCAN's", "program": "The DFT code and BoltzTraP2 26.3.1", "known_error": "In our only tests with gaps over 1 eV in r²SCAN, on three oxides and TiCoSb, whose gaps reach 2.2 eV, it fell short of all 14 measured coefficients, typically by a third. Our checks add no k-points between the lines that a note describes, so a value can occasionally be off by several times what they show, above all where many bands cross near an edge, as in a supercell."}, "notes": ["Each mass is that of one parabolic band with as many holes and the same conductivity or Seebeck coefficient.", "While one sign of carrier conducts, the coefficient depends on how the relaxation time changes with energy, and not on its length. The second set of values has scattering in proportion to the density of states, which in doped crystals missed measurements by more, nearly always falling short, and sometimes had the wrong sign.", "The highest power factor is sought among the dopings of 10¹⁷ to 10²¹ per cm³ that give the coefficient the carriers' own sign, and leave the Fermi level within 0.5 eV of the gap.", "Doping only moves the Fermi level in the static crystal's bands, which is crude at 10²¹ per cm³. Phonon drag and polarons are left out, and whether the crystal can be so doped or so heated isn't calculated.", "The remaining notes are on the crystal's structure and ground state.", "The gap in r²SCAN is typically 20 to 30% too narrow, by our tests."], "caution": "Some of these results are doubtful; see the notes after them.", "values": {"net_doping_per_cm3": [1e+18, 1e+19, 1e+20, 1e+21], "seebeck_coefficient_microvolt_per_K": {"300 K": [546, 348, 151, 44], "600 K": [615, 416, 221, 79], "900 K": [666, 468, 273, 111]}, "seebeck_coefficient_with_scattering_by_density_of_states_microvolt_per_K": {"300 K": [542, 343, 145, 7], "600 K": [591, 392, 192, 28], "900 K": [624, 425, 227, 55]}, "seebeck_coefficient_by_axis_microvolt_per_K": {"a": {"300 K": [546, 348, 151, 44], "600 K": [615, 416, 221, 79], "900 K": [666, 468, 273, 111]}, "c": {"300 K": [null, null, null, null], "600 K": [null, null, null, null], "900 K": [null, null, null, null]}}, "conductivity_over_relaxation_time_1e18_per_ohm_m_s": {"300 K": [0.027, 0.27, 2.7, 22], "600 K": [0.026, 0.26, 2.6, 22], "900 K": [0.024, 0.24, 2.4, 21]}, "conductivity_over_relaxation_time_by_axis_1e18_per_ohm_m_s": {"a": {"300 K": [0.041, 0.41, 4.0, 34], "600 K": [0.039, 0.39, 3.8, 33], "900 K": [0.037, 0.36, 3.6, 31]}, "c": {"300 K": [null, null, null, null], "600 K": [null, null, null, null], "900 K": [null, null, null, null]}}, "fermi_level_below_the_valence_band_top_eV": {"300 K": [-0.11, -0.05, 0.02, 0.24], "600 K": [-0.26, -0.14, -0.01, 0.23], "900 K": [-0.43, -0.25, -0.06, 0.21]}, "conductivity_mass_in_electron_masses": {"300 K": [1.0, 1.0, 1.0, 1.3], "600 K": [1.1, 1.1, 1.1, 1.3], "900 K": [1.2, 1.2, 1.2, 1.4]}, "seebeck_mass_in_electron_masses": {"300 K": [1.5, 1.5, 1.3, 1.5], "600 K": [1.3, 1.3, 1.2, 1.4], "900 K": [1.3, 1.3, 1.3, 1.4]}, "highest_power_factor_over_relaxation_time_1e10_W_per_m_K2_s": {"300 K": 6.2, "600 K": 14, "900 K": 26}, "doping_at_that_power_factor_per_cm3": {"300 K": 8e+19, "600 K": 3e+20, "900 K": 7e+20}, "seebeck_coefficient_at_that_power_factor_microvolt_per_K": {"300 K": 170, "600 K": 142, "900 K": 130}, "gap_of_these_bands_eV": 4.21}, "structure": {"cell": {"a": 3.655, "c": 18.892}, "sites": [["Ca", "2a", 0, 0, 0], ["Ca", "4e", 0, 0, 0.1829], ["Al", "4e", 0, 0, 0.3975], ["O", "4e", 0, 0, 0.3031], ["O", "8g", 0, 0.5, 0.0832]], "relaxed_in": "r²SCAN", "starting_structure": "a calculated one from the Open Quantum Materials Database"}, "ground_state": {"method": "r²SCAN", "program": "dft", "energy_above_hull_meV_per_atom": 42, "magnetic_order": "none"}, "notes_on_the_results": {"notes": ["The bands are r²SCAN's, corrected by a fit to HSE06's own levels at 48 k-points. Near the edges the fit misses a point that is left out of it by about 1 meV, on average.", "The bands have a gap of 4.21 eV, against a gap of 3.21 eV in r²SCAN with spin–orbit coupling.", "Within 0.3 eV of their top, the valence bands have maxima at the zone-boundary point k = (0.5, 0.5, 0) (one valley) and at the zone-boundary point k = (0.5, 0.5, 0) (one valley, 0.20 eV lower). Here k is in the reciprocal axes of the conventional cell. Valleys with a barrier of under 15 meV between them count as one. Where two bands cross, the interpolation can make the crossing look like a valley.", "The sums count the calculated bands' states within 1.2 eV of the band edges, with BoltzTraP2's limit on the Fermi function's argument (fd._FD_XMAX) set to 60. For the second set, our script finds the mean squared velocity at each energy in bins of 0.005 meV, on up to eight randomly shifted k-meshes.", "BoltzTraP2 interpolated the bands from 362 k-points that symmetry leaves distinct, and misses further points near the edges by about 1 meV. The crystal's lattice planes lie up to 9.4 Å apart, so each k-point near a band edge was put on a line of 16 across the zone, at right angles to those planes. As a check, the sums were repeated with lines of half as many, and with a Fourier series that is smoother from one line to the next, each time with other random shifts. That changes the given tables of Seebeck coefficients and conductivities by 4% or less, with a coefficient's size taken as at least 86 μV/K and at most 500. Any that it changes by over 5%, or doesn't give, is null, as is an axis's coefficient wherever its conductivity is. So is any mass or power factor that rests on one, or itself changes by over 10%, or whose best doping isn't settled. The values along an axis are null wherever it conducts under 2% as well as the best, since the fit's errors of a few meV can exceed the bands' own dispersion along it.", "The values without an axis are for grains of all orientations side by side. It can conduct under 5% as well along c as it does at best, so the coefficient there is of little use."]}, "run_times": {"this_property": ["r²SCAN+SOC single point with band energies, 5 runs (11 atoms, 100 k-points): from 13 s (bands at 40 k-points) to 60 s (bands at 119 k-points) on 16 vCPUs, summing to 2.4 min.", "r²SCAN+SOC single point with band energies, 2 runs (11 atoms, 100 k-points): 16 s (bands at 10 k-points) and 19 s (bands at 9 k-points) on 4 vCPUs (AMD EPYC).", "Gaussian-process model of a hybrid's correction to the bands, 3 runs: 1 s each on 4 vCPUs (AMD EPYC), summing to 3 s.", "HSE06+SOC single point with band energies, 2 runs (11 atoms, 49 k-points, light settings): 56 s (bands at 21 k-points) and 64 s (bands at 17 k-points) on 16 vCPUs (AMD EPYC).", "BoltzTraP2, band interpolation and Boltzmann transport, 3 runs (11 atoms, 3 bands): from 11 s (204 irreducible k-points) to 14 s (362 irreducible k-points) on 4 vCPUs (AMD EPYC), summing to 36 s.", "BoltzTraP2, band interpolation and search for valleys (11 atoms, 3 bands, 130 irreducible k-points): 4 s on 4 vCPUs (AMD EPYC).", "Together these used 76 vCPU-minutes."]}}